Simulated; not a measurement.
{"formula": "Sc3As2", "space_group": "Pnma", "property": "electric field gradients and quadrupole couplings", "method": {"name": "r²SCAN", "program": "dft", "known_error": "In our tests on 74 crystals, 83 quadrupole couplings of various elements lay typically 10% from the measured ones, and within 25% four times in five, though small ones can be far off."}, "notes": ["The gradients are for atoms at rest. Vzz is the tensor's principal value of largest size. A coupling is the size of eQVzz/h, for the isotope's tabulated quadrupole moment Q (Stone, IAEA, INDC(NDS)-0833, 2021). A site's number counts its element's sites in the structure's order."], "caution": "Some of these results are doubtful; see the notes after them.", "structure": {"cell": {"a": 7.141, "b": 3.878, "c": 14.774}, "sites": [["Sc", "4c", 0.0038, 0.25, 0.1039], ["Sc", "4c", 0.1629, 0.25, 0.7245], ["Sc", "4c", 0.362, 0.25, 0.9309], ["As", "4c", 0.1225, 0.25, 0.2941], ["As", "4c", 0.2539, 0.25, 0.5436]], "relaxed_in": "r²SCAN", "starting_structure": "a calculated one from the Materials Project"}, "values": {"sites": {"Sc1": {"Vzz_1e21_V_per_m2": -1.97, "asymmetry": 0.79, "isotope": "45Sc", "quadrupole_coupling_size_MHz": 10.5, "highest_NQR_line_MHz": 2.1}, "Sc2": {"Vzz_1e21_V_per_m2": -0.79, "asymmetry": 0.14, "isotope": "45Sc", "quadrupole_coupling_size_MHz": 4.18, "highest_NQR_line_MHz": 0.893}, "Sc3": {"Vzz_1e21_V_per_m2": -0.53, "asymmetry": 0.94, "isotope": "45Sc", "quadrupole_coupling_size_MHz": 2.82, "highest_NQR_line_MHz": 0.547}, "As1": {"Vzz_1e21_V_per_m2": 6.03, "asymmetry": 0.09, "Vzz_axis": "at 81° to its shortest bond (to Sc)", "isotope": "75As", "quadrupole_coupling_size_MHz": 45.3, "highest_NQR_line_MHz": 22.7}, "As2": {"Vzz_1e21_V_per_m2": 3.42, "asymmetry": 0.98, "isotope": "75As", "quadrupole_coupling_size_MHz": 25.7, "highest_NQR_line_MHz": 14.8}}}, "ground_state": {"method": "r²SCAN", "program": "dft", "energy_above_hull_meV_per_atom": 0, "magnetic_order": "none"}, "notes_on_the_results": {"notes": ["By Löwdin's projections, As1's p orbital along the axis of Vzz holds 1.36 electrons, and the two across it 1.40 each on average; As2's p orbital along the axis of Vzz holds 1.39 electrons, and the two across it 1.40 each on average. These counts move charge from anions to cations, so they compare only between sites with like neighbours, and to about 0.03 electron. In our tests an imbalance of under 0.2 electron followed the gradient poorly.", "At Sc1, Sc2 and Sc3, a coarser mesh of k-points may change the gradient by up to a quarter, or by 0.04 × 10²¹ V/m² where it is small.", "Where the asymmetry is near 1, Vzz's sign and axis say little.", "The remaining notes are on the crystal's structure and ground state.", "Learned potentials relaxed some other structures of this formula and put them higher, and DFT didn't calculate them, so one may still be lower."]}, "run_times": {"this_property": ["r²SCAN single point with electric field gradients, 2 runs (20 atoms): 24 s (240 k-points) and 35 s (504 k-points) on 16 vCPUs (AMD EPYC).", "r²SCAN single point (20 atoms, 240 k-points): 37 s on 16 vCPUs (AMD EPYC).", "Together these used 26 vCPU-minutes."]}}